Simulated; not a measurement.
{"property": "binding of a point defect to a dislocation", "host": "SiC", "host_structure": "4H", "dislocation": "basal 90° Shockley partial", "burgers_vector": "1/3⟨1-100⟩, 1.78 Å long", "line": "⟨11-20⟩", "glide_plane": "(0001)", "core": "C core", "form": "glide set, with the double-period reconstruction", "defect": "P in place of C", "series": ["Substitutes for C, and its vacancy, at the basal 90° Shockley partial (C core; double period) in 4H-SiC, by defect", "P in place of C at the dislocations of 4H-SiC, by dislocation"], "definition": "The defect's energy in the perfect crystal less that at its best place found at the core, each over the same cell without it, so that a positive value means attraction. The defect is defined by the atoms added and removed, and may take any shape. The main value has the Fermi level at the middle of each method's own gap, and on each side the charge that HSE06 makes stable there, among those found. The cores' own bands keep their filling.", "cell": "A periodic cell of 896 atoms, 12.3 Å long along the line, has two straight dislocations of opposite sign, joined by a ribbon of single Shockley stacking fault. Each lies 19 Å from the nearest other, and the cell was strained to cancel its mean stress, except along the line. The two cores are chemically unlike. One dislocation takes the defect.", "method": "Plane-wave PAW DFT in our DFT code, at 0 K, with no vibrations or spin–orbit coupling. Every run has a cutoff of 330 eV (the middle of its fade, and below the program's default for many elements) and Gaussian smearing of 0.01 eV. r²SCAN relaxed the structures, at its own lattice. The values in HSE06 and a dielectric-dependent r²SCAN hybrid (15.1% exact exchange, which is 1/ε∞ in r²SCAN) are single points on those. Each supercell's energy follows our DFT code's search for lower electronic states, magnetic ones included. The reference is a perfect supercell of 896 atoms with the same length along the line. Forces are under 0.02 eV/Å, at the k-point (¼, ¼, ¼). Charged cells have Kumagai and Oba's correction, with r²SCAN's static permittivity (a mean of 10.0), and the two cells are aligned by the potential at the atoms farthest from the cores. A charge counts only where our own test finds its carriers bound to the defect, and not spread through the cell or along a core. A carrier that only a hybrid's own relaxation would trap is missed.", "search": "At the core the learned potential PET-MAD made 66 relaxations, from unlike sites and from random leaps. At each charge of the main search another learned potential relaxed 46 starts. DFT relaxed 22 structures: the lowest of those and some sites picked for their strain or bonding, and at other charges its own lowest and some with a bond opened. The perfect crystal was searched likewise, with 5 in DFT.", "known_errors": "This kind of calculation missed its small check against measurements. In Si, r²SCAN binds neutral O 44% and neutral B 90% more strongly than measured, and neutral Au 53% more weakly, though measurements average over sites. A weaker check of sites, mostly against images of nitride alloys, passed with 9 of 10: in eight cases in GaN, AlN and diamond (four from one experiment) r²SCAN puts the solute on the observed side of the core, as its size alone would, and in GaN it picks the dislocation that gathers more Al, but not the one that gathers more Mg. Binding energies in other hosts, and the charge levels, are unchecked. In 15 repeats, a cell with 1.8 times the atoms changed r²SCAN's binding by 0.025 eV (3%) on average, and by up to 0.08 eV (20%) for a charged dopant in GaAs. In 5, a longer line changed it by 0.016 eV (1%) on average. In 29 random cases, two searches from different seeds, one twice as wide and neither with exchanges of atoms, gave main values within 0.05 eV in 25. For a vacancy and an interstitial in SiC they differed by 0.6 and 0.7 eV (19 and 66%). In 6 cases the energy at some charge differed by over 0.1 eV, so the other charges and the levels are less sure. On 67 bindings in 14 semiconductors, r²SCAN in VASP differed by 0.024 eV (2%) on average, and at most by 0.18 eV (43%), for Cu in InP. That leaves out five in which VASP ended in another spin state, and those in which it gave no value. In 58 tests of r²SCAN, PBEsol and RPBE on small cells, these settings gave forces within 0.5% of those at 600 eV with the default cores.", "charge": {"at_the_core": 1, "in_the_perfect_crystal": 1}, "binding_energy_eV": {"r²SCAN": 1.77, "HSE06": 1.79, "dielectric-dependent r²SCAN hybrid": 1.81}, "agreement": "All find attraction. They span 0.04 eV, or 2% of their mean size.", "second_code": {"about": "r²SCAN single points on the same structures and k-points, in VASP at 520 eV with its own PAW files and from the same starting moments, with the charge +1 on both sides.", "binding_eV": {"VASP": 1.78, "our DFT code": 1.77}}, "by_charge": {"+1": {"r²SCAN at the core": "1 C + 3 Si at 1.82–2.23 Å, 0.0 μB", "r²SCAN in the perfect crystal": "4 Si at 2.15 Å, 0.0 μB", "binding_eV": {"r²SCAN": 1.77, "HSE06": 1.79}}, "0": {"r²SCAN at the core": "1 C + 3 Si at 1.84–2.25 Å, 1.0 μB", "r²SCAN in the perfect crystal": "leaves electrons in a band"}, "−1": {"r²SCAN at the core": "1 C + 3 Si at 1.85–2.26 Å, 0.0 μB", "r²SCAN in the perfect crystal": "leaves electrons in a band"}, "−3": {"r²SCAN at the core": "leaves electrons in a band", "r²SCAN in the perfect crystal": "not calculated"}}, "charge_levels": {"about": "Transitions between the charges that count, in eV above the perfect crystal's valence edge, so with no shallow, hydrogen-like ones. HSE06 has only the charges that r²SCAN makes stable, or nearly so, in or near its gap, at the core or in the crystal. The core's are given only within the window in which the clean core stays neutral, as judged by the clean array's bands and by opening a bond to trap two carriers.", "r²SCAN": {"crystal's_gap": 2.61, "in_the_perfect_crystal": "none found", "window": [0.48, 2.4], "at_the_core": {"+1/0": 2.11, "0/−1": 2.18}, "binding_eV_with_the_Fermi_level_at_the_window's_ends": [1.77, 2.29]}, "HSE06": {"crystal's_gap": 3.14, "in_the_perfect_crystal": "none found", "window": [0.49, 2.91], "at_the_core": {"+1/−1": 2.66}, "binding_eV_with_the_Fermi_level_at_the_window's_ends": [1.79, 2.28]}}, "by_place": {"about": "r²SCAN's binding at each unlike place that it relaxed, with the charge +1 there and in the perfect crystal. The crystal has hexagonal and cubic sites, and the reference is the lower, so a place of the other sort includes their difference.", "columns": ["x from the core's middle (Å)", "y", "the clean site's volume (% over the crystal's)", "nearest atoms", "binding (eV)"], "rows": [[-0.6, -0.1, -5.6, "1 C + 3 Si at 1.82–2.23 Å", 1.77], [0.6, -0.1, -4.7, "1 C + 3 Si at 1.82–2.25 Å", 1.74], [-2.0, -0.1, -1.1, "1 C + 3 Si at 1.84–2.26 Å", 1.53], [0.0, 2.5, 7.7, "4 Si at 2.16–2.22 Å", 1.12], [-6.2, 10.2, 0.0, "4 Si at 2.15–2.16 Å", 0.17, "between the dislocations"], [1.8, -2.7, -7.0, "4 Si at 2.09–2.12 Å", -1.16]]}, "structures_in_r²SCAN": {"about": "Of the main states. Atoms are given in Å from the guest, with z along the line, and at the core y normal to (0001). The crystal's nearest neighbours are 1.89 Å apart. A Löwdin charge depends on its basis, and suits only a comparison of the two places.", "clean_core": {"period_ang": 6.16, "in_6.16_ang_of_line": {"rings_of_3_4_5_or_7_atoms": {"5": 4, "7": 8}, "atoms_without_their_four_usual_neighbours": {"C bonded to 1 C and 3 Si": 4}}, "shortest_and_longest_bonds_ang": {"Si–C": [1.82, 2.0], "C–C": [1.68, 1.69]}, "least_and_greatest_bond_angle_deg": [92, 136]}, "at_the_core": {"ang_from_the_core's_middle": 0.7, "side": "level with its middle", "clean_site's_Voronoi_volume_percent_over_the_crystal's": -5.6, "clean_site's_neighbours": {"C": 1, "Si": 3}, "electron's_potential_energy_at_the_clean_site_over_the_far_atoms'_eV": -0.82, "nearest_atoms": "1 C + 3 Si at 1.82–2.23 Å", "ang_off_its_site": 0.09, "host_atoms_that_moved_over_0.3_bonds": 0, "Lowdin_charge_e": 0.3, "moment_added_to_the_cell_muB": 0.0, "charge_correction_eV": 0.06, "atoms": ["P 0.00 0.00 0.00", "C -1.67 -0.05 -0.72", "Si 1.34 0.79 -1.44", "Si 0.09 0.80 2.08", "Si 0.61 -2.08 0.54", "Si -2.53 0.73 0.75", "C -0.17 -2.56 -1.05", "C -1.65 0.07 2.28", "Si -1.90 -1.92 -0.90", "C 0.76 2.61 -1.02", "C 2.97 0.05 -0.85", "Si -0.29 3.20 0.57", "Si 0.76 -1.91 -2.61", "C -0.18 -2.57 2.12", "C 1.26 -0.09 3.14"]}, "in_the_perfect_crystal": {"nearest_atoms": "4 Si at 2.15 Å", "ang_off_its_site": 0.03, "host_atoms_that_moved_over_0.3_bonds": 0, "Lowdin_charge_e": -0.11, "moment_added_to_the_cell_muB": 0.0, "charge_correction_eV": 0.07, "atoms": ["P 0.00 0.00 0.00", "Si -1.01 0.74 1.74", "Si -1.01 0.74 -1.74", "Si 2.02 0.74 0.00", "Si 0.00 -2.15 0.00", "C 0.91 -2.54 1.57", "C 0.91 -2.54 -1.57", "C -1.81 -2.54 0.00", "C 0.00 0.02 3.12", "C 0.00 0.02 -3.12", "C 2.71 0.02 1.57", "C 2.71 0.02 -1.57", "C -2.72 0.03 -1.56", "C -2.72 0.03 1.56", "C 1.81 2.59 0.00", "C -0.91 2.59 1.57", "C -0.91 2.59 -1.57", "Si 0.00 3.18 0.00"]}}, "run_times": ["r²SCAN relaxation of the host alone in the dipole's cell, with a search for lower electronic states, in our DFT code (896 atoms): 516 s on 32 vCPUs (AMD EPYC).", "a search of a defect's sites and shapes, with the learned potential PET-MAD, 2 runs (896 atoms): 209 to 260 s each on 16 vCPUs (Intel Xeon).", "r²SCAN relaxation of the defect in the dipole's cell, with a search for lower electronic states, in our DFT code, 22 runs (896 atoms): 31 to 80 s each on one H100.", "relaxations with a learned potential, and not DFT, 7 runs (896 atoms): 5 to 14 s each on one shared H100.", "r²SCAN relaxation of the host after the guest has left, in the dipole's cell, with a search for lower electronic states, in our DFT code, 2 runs (896 atoms): 33 to 35 s each on one H100.", "HSE06 single point of the defect in the dipole's cell, with a search for lower electronic states, in our DFT code, 3 runs (896 atoms): 60 to 62 s each on one H100.", "HSE06 single point of the host alone in the dipole's cell, with a search for lower electronic states, in our DFT code (896 atoms): 58 s on one H200.", "r²SCAN relaxation of carriers that the clean core traps, in the dipole's cell, with a search for lower electronic states, in our DFT code, 2 runs (896 atoms): 707 to 1,144 s each on 32 vCPUs (AMD EPYC).", "HSE06 single point of carriers that the clean core traps, in the dipole's cell, with a search for lower electronic states, in our DFT code (896 atoms): 91 s on one H200.", "dielectric-dependent r²SCAN hybrid single point of the defect in the dipole's cell, with a search for lower electronic states, in our DFT code (896 atoms): 87 s on one H100.", "dielectric-dependent r²SCAN hybrid single point of the host alone in the dipole's cell, with a search for lower electronic states, in our DFT code (896 atoms): 86 s on one H100.", "r²SCAN relaxation of the host alone in the perfect supercell, with a search for lower electronic states, in our DFT code (896 atoms): 455 s on 32 vCPUs (AMD EPYC).", "r²SCAN relaxation of the defect in the perfect supercell, with a search for lower electronic states, in our DFT code, 5 runs (896 atoms): 31 to 65 s each on one H100.", "HSE06 single point of the defect in the perfect supercell, with a search for lower electronic states, in our DFT code (896 atoms): 61 s on one H100.", "HSE06 single point of the host alone in the perfect supercell, with a search for lower electronic states, in our DFT code (896 atoms): 61 s on one H200.", "dielectric-dependent r²SCAN hybrid single point of the defect in the perfect supercell, with a search for lower electronic states, in our DFT code (896 atoms): 86 s on one H100.", "dielectric-dependent r²SCAN hybrid single point of the host alone in the perfect supercell, with a search for lower electronic states, in our DFT code (896 atoms): 88 s on one H100."]}